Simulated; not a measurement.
{"formula": "Mg3CdO4", "space_group": "Cmmm", "property": "band gap under pressure", "method": {"name": "r²SCAN, from cells of slightly less and more volume with the shape and atoms relaxed, at 0 K", "program": "dft", "known_error": "In our tests of r²SCAN on nine mostly stiff crystals without moments, the gap's dE/d ln V was on average 1.0 eV from the measured one and its dE/dP 7 meV per GPa, though a soft crystal's error per GPa can be many times that."}, "notes": ["The remaining notes are on the crystal's structure and ground state.", "The gap in r²SCAN is typically 20 to 30% too narrow, by our tests."], "values": {"gap_slope_with_pressure_meV_per_GPa": 33.4, "gap_slope_with_log_volume_eV": -5.33, "least_direct_gap_slope_with_log_volume_eV": -6.14, "hydrostatic_bulk_modulus_GPa": 159}, "structure": {"cell": {"a": 6.186, "b": 8.719, "c": 3.07}, "sites": [["Mg", "2a", 0, 0, 0], ["Mg", "4f", 0.25, 0.25, 0.5], ["Cd", "2b", 0.5, 0, 0], ["O", "4h", 0.2282, 0, 0.5], ["O", "4i", 0, 0.2402, 0]], "relaxed_in": "r²SCAN", "starting_structure": "a calculated one from the Alexandria database"}, "ground_state": {"method": "r²SCAN", "program": "dft", "energy_above_hull_meV_per_atom": 77, "band_gap_eV": 3.09, "magnetic_order": "none"}, "notes_on_the_results": {"notes": ["With 2% less and more volume (steps of 0.02 in ln V), and the shape and atoms relaxed, the pressure changes by +3.32 and −3.05 GPa, which is a bulk modulus of 159 GPa. Each 1% of volume changes a by 0.32%, b by 0.34% and c by 0.34%.", "The r²SCAN gap changes by +107 meV when squeezed and by −106 meV when stretched, so dE/d ln V is −5.33 eV and dE/dP is 33.4 meV per GPa.", "The least direct gap changes by +124 meV when squeezed and by −122 meV when stretched, so its dE/d ln V is −6.14 eV and its dE/dP is 38.5 meV per GPa."]}, "run_times": {"this_property": ["r²SCAN relaxation in a fixed cell, 6 runs (8 atoms, 432 k-points): from 6 s (1 step) to 10 s (3 steps) on 16 vCPUs (AMD EPYC), summing to 47 s.", "r²SCAN single point with band energies, 3 runs (8 atoms, 120 k-points, bands at 73 k-points): 7 to 8 s each on 4 vCPUs (AMD EPYC), summing to 23 s.", "Together these used 14 vCPU-minutes."]}}